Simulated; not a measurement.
{"formula": "Na3PO4", "space_group": "Pmn2_1", "property": "spin–orbit splittings at the band edges", "method": {"name": "r²SCAN with spin–orbit coupling", "program": "dft", "known_error": "In our tests on 11 semiconductors with no atom heavier than tellurium, r²SCAN's split-off energies were typically 5% under the measured ones (in Carrier and Wei, arXiv:cond-mat/0403409), while its gaps are usually too narrow, and its spin splittings have had only one test against measurement (Sakano et al., arXiv:1205.3005)."}, "notes": ["The bands, and so the gap, were made self-consistent with spin–orbit coupling, with no atom moved.", "Coordinates of k are in the reciprocal axes of the conventional cell.", "The remaining notes are on the crystal's structure and ground state.", "The gap in r²SCAN is typically 20 to 30% too narrow, by our tests."], "structure": {"cell": {"a": 6.812, "b": 5.873, "c": 5.418}, "sites": [["Na", "2a", 0, 0.1462, 0], ["Na", "4b", 0.2439, 0.3218, 0.4973], ["P", "2a", 0, 0.8186, 0.4886], ["O", "2a", 0, 0.0692, 0.5781], ["O", "2a", 0, 0.812, 0.2038], ["O", "4b", 0.1868, 0.6956, 0.5843]], "relaxed_in": "r²SCAN", "starting_structure": "a calculated one from the Materials Project"}, "values": {"r²SCAN_gap_without_the_coupling_eV": 4.62, "r²SCAN_gap_with_the_coupling_eV": 4.62, "valence_top_at": "zone-boundary point k = (0, 0.5, 0)", "conduction_bottom_at": "Γ", "valence_spin_splitting_meV": 0, "valence_spin_splitting_coefficient_α_eV_Å": "under 0.05", "conduction_spin_splitting_meV": 0, "conduction_spin_splitting_coefficient_α_eV_Å": "under 0.05"}, "ground_state": {"method": "r²SCAN", "program": "dft", "energy_above_hull_meV_per_atom": 13, "magnetic_order": "none"}, "notes_on_the_results": {"notes": ["Without the coupling, neither edge is a threefold level that lies clear of the other bands, so no split-off energy is given.", "Spins at the valence edge: the band's two branches lie within 1 meV of each other. Near the zone-boundary point k = (0, 0.5, 0) they have no splitting that is linear in k, or one with a coefficient under 0.05 eV Å. The fit gives about 0.015, which is too small to be resolved here.", "Spins at the conduction edge: the band's two branches lie within 1 meV of each other. Near Γ they have no splitting that is linear in k, or one with a coefficient under 0.05 eV Å.", "The remaining notes are on the crystal's structure and ground state.", "The crystal lies 13 meV per atom above another structure of this formula, one from the Materials Project in space group P-42_1c."]}, "run_times": {"this_property": ["r²SCAN+SOC single point with band energies (16 atoms, 48 k-points, with a search for the band edges over many further k-points): 48 s on 16 vCPUs (Intel Xeon)."]}}